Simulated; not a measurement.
{"formula": "Rb2YScTe4", "space_group": "P2/m", "property": "point defect", "of": {"defect": "interstitial H"}, "method": {"name": "HSE06 supercell at one k-point, with the atoms held where r²SCAN+rVV10 left them after a search in PBEsol, and corrected for its size", "program": "VASP 6.6.1, with our DFT code for the band gap and the permittivities, and pydefect 0.10.1 for the correction", "known_error": "Hydrogen's levels were 0.09 eV from measured ones on average in eight semiconductors."}, "notes": ["Charges from +1 to −1 were calculated, in a supercell of 48 atoms whose images lie 9.8 Å apart. There, at one mean-value k-point, away from Γ, VASP relaxed twelve defect structures with PBEsol, and then, with r²SCAN+rVV10, the best at each charge that the defect held. A relaxation stops, often at its first step in the second functional, once it is predicted to gain under 4 meV more in the first or 8 meV in the second, and that gain is counted. One that runs out of steps may have up to 50 meV left. The size correction (after Kumagai and Oba) uses a static permittivity of 7.7 to 15.2 by axis.", "Only its likeliest places were calculated, so a lower one may have been missed. Only the nearest neighbours are listed, so longer bonds may be left out.", "The remaining notes are on the crystal's structure and ground state.", "The gap in r²SCAN+rVV10 is typically 20 to 30% too narrow, by our tests.", "With spin–orbit coupling a gap in r²SCAN+rVV10 is usually too narrow, so it needn't be nearer the real one than the gap without."], "caution": "Some of these results are doubtful; see the notes after them.", "structure": {"cell": {"a": 7.622, "b": 4.396, "c": 8.789, "beta": 106.77}, "sites": [["Rb", "1a", 0, 0, 0], ["Rb", "1e", 0.5, 0.5, 0], ["Y", "1f", 0, 0.5, 0.5], ["Sc", "1g", 0.5, 0, 0.5], ["Te", "2m", 0.2433, 0, 0.6993], ["Te", "2n", 0.2786, 0.5, 0.306]], "relaxed_in": "r²SCAN+rVV10", "starting_structure": "a calculated one from the Alexandria database"}, "values": {"host_band_gap_eV": 1.76, "stable_charges": null, "transition_levels": [{"charges": "+1/-1", "above_valence_band_eV": null, "below_conduction_band_eV": null}]}, "ground_state": {"method": "r²SCAN+rVV10", "program": "our DFT code", "energy_above_hull_meV_per_atom": 8, "magnetic_order": "none"}, "notes_on_the_results": {"notes": ["VASP then ran HSE06 on two of the defect's structures and on the perfect cell, with the atoms held. Those are the states that were stable in r²SCAN or might become so, and the hybrid hasn't tested any other charge. The valence-band top is the perfect cell's highest level, moved by r²SCAN's step from its k-point to the true top, and the gap of 1.8 eV is HSE06's by our DFT code. These values leave out spin–orbit coupling, which narrows the ground state's gap by 0.29 eV.", "As the Fermi level rises through the gap, the defect's charge seems to go from +1 to −1. (+1/−1) isn't settled: at a charge of 0, its electron might trap itself in so polar a crystal, and no distortion that would trap it was calculated. Whatever that state's energy, the charges +1 and −1 cross 0.90 eV above the valence-band top and 0.87 eV below the conduction-band bottom, so the donor level is at least that deep. The charge of −1 may not be stable at all, since the state at a charge of 0 may lie lower.", "Counting from the valence-band top, the study from r²SCAN+rVV10's energies, in the same gap, has (+1/−1) unsettled at 0.81 eV.", "At a charge of +1, it has 1 Te at 1.72 Å. At a charge of −1, it has 1 Sc at 2.10 Å and 2 Y at 2.36 Å."]}, "run_times": {"this_property": ["Our DFT code, r²SCAN single point, 2 runs (8 atoms): 12 s (36 k-points) and 16 s (140 k-points) on 4 vCPUs (Intel Xeon).", "Our DFT code, r²SCAN single point with band energies (8 atoms, 36 k-points, bands at 96 k-points): 5 s on 16 vCPUs (AMD EPYC).", "Our DFT code, r²SCAN single point with band energies, 2 runs (8 atoms): 12 s (36 k-points, bands at 21 k-points) and 15 s (72 k-points, bands at 4 k-points) on 4 vCPUs (Intel Xeon).", "Our DFT code, HSE06 single point with band energies (8 atoms, 48 k-points, bands at 2 k-points): 2.4 min on 16 vCPUs (Intel Xeon).", "Our DFT code, r²SCAN DFPT Γ-point phonons, permittivity and Born charges with their ground state (8 atoms, 80 k-points, further k-points of its own for the field's response): 43 s on 16 vCPUs (AMD EPYC).", "pydefect, finite-size charge corrections, 23 runs: 2 to 6 s each on 4 vCPUs (AMD EPYC), summing to 84 s.", "Its runs, timed or not, include those on the perfect crystal, and the semilocal search for the defect's structures."]}}